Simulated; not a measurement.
{"film": "amorphous In–Ga–Zn oxide (In:Ga:Zn = 2:3:1)", "defect": "one added H", "method": "Plane-wave PAW DFT in VASP 6.6.1, with the potentials In_d, Ga_d_GW, Zn, O and H, at 450 eV, in a periodic amorphous cell of about 72 metal atoms, made self-consistent at the one k-point (¼, ¼, ¼). Each run begins with a rough one in PBEsol, which in a charged cell gives a BRMIX warning, as it starts from neutral atoms. Every run is a single point at a structure that r²SCAN relaxed in our DFT code, in a cell that a learned potential had quenched. A defect's structure is a minimum from a search about one site. It needn't be the lowest there, nor its charge the stable one. The cell has one defect for about 100 O, and a uniform background cancels any charge. Its O are matched to the perfect film's by the least movement, which also names any vacant site, and a distance from the defect is from the nearest of that site and its H. r²SCAN and LAK are meta-GGAs, and HSE06 is a screened hybrid. A shift is a core electron's binding energy, as XPS sees it, less its element's mean in the perfect cell. An initial-state shift has no hole, and is that of the depth of r²SCAN's 1s level, for the metals too. A shift with the hole comes from the cost in total energy of taking an electron from one atom's O 1s, In 3d, Ga 2p or Zn 2p shell and out of the cell, while the valence electrons relax, without spin, and the atoms and the other core electrons are held. That cost less the 1s level's depth is set against its mean over eight O, or two atoms of that metal, drawn at random from the perfect cell, and the difference is added to the initial-state shift. A defect's cell is aligned with the perfect one on the levels of the half of the atoms that lie furthest from the defect. The atoms described are any hydroxyl's O, the nearest metal to any H on metal and, where electrons are trapped, the nearby metal or pair of metals whose spheres gain most s electrons in r²SCAN. Beside an H, those must also match the metals that hold the electrons in our DFT code. If that leaves no O or no metal, the most changed one is added, which is that within 4 Å whose 1s level the defect moves most, up or down. In, Ga and Zn count as bonded to O within 2.65, 2.35 and 2.5 Å, and to H within 2.45, 2.2 and 2.25, and H to O within 1.3.", "film's_making": "The film is modelled by 8 cubic, periodic and stoichiometric cells of 174 atoms, with no surface and no hydrogen of their own. A learned potential cooled each from a melt, at 10 K/ps from 1,900 to 700 K, at no pressure. r²SCAN relaxed the cells to zero pressure, though a cube keeps a shear stress of about 1 GPa, and aged them: it put a vacancy (neutral, and +2) or a proton at each O, or a hydride beside each metal atom, relaxed, undid that and relaxed again, and kept any form that was over 0.04 eV lower with no O–O or metal–metal bond. A wider search can still find lower ones. A sputtered or ALD film isn't made so, and its structure may differ.", "known_errors": "An initial-state shift can have the wrong sign beside a defect: in our first 450 or so defects, r²SCAN's hole added 0.4 to 1.0 eV at a hydroxyl, and took 0.3 to 1.0 eV from a metal with trapped electrons, 0.2 ± 0.1 from a hydride's metal and 0.1 ± 0.2 from an O beside a vacancy. Beside a charged defect that was alone, with no free carriers, the shifts would be roughly 0.2 eV higher for each positive charge and lower for each negative one, which can be 100% of them, and that isn't added. The few drawn atoms leave the zero of the shifts with a hole unsure by about 0.04 eV, or 8% of a shift of 0.5 eV. In five defects' cells, a cutoff of 600 eV or four k-points moved r²SCAN's shifts by at most 0.01 eV, or 2% of their mean size. Between gases, such shifts were within about 5% of those of PySCF with all electrons, though each metal had only two or three gases. No larger cell was tried, and no second code has repeated a film.", "lab_check": "Against hydroxyls' measured O 1s shifts in eight crystalline hydroxides and oxyhydroxides, r²SCAN's were 14% (0.16 eV) off on average, mostly too small, which passes our bar of 25%. LAK's and HSE06's were 12% off. In amorphous InGaZnO₄, ZnGa₂O₄ and ZnAl₂O₄, seven separations of O 1s from a metal's line, less the same in that metal's own oxide, were 92% (0.23 eV) off in r²SCAN, which misses that bar, though the sources themselves scatter by 0.1 to 0.3 eV. The shifts of metal–metal bonds in GaSe and InSe had the right sign and were 33% too small, but are too few for a test. No shift at a vacancy or a hydride was checked.", "series": "XPS shifts: added H atoms in amorphous In–Ga–Zn oxide (In:Ga:Zn = 2:3:1)", "cell": {"name": "cell 6, site 147", "atoms_with_no_defect": "In24 Ga36 Zn12 O102", "side_Å": 13.13, "film's_density_g/cm³": 5.81}, "charge": "−1", "hydrogen_is": "a hydroxyl", "atoms_within_4_Å_of_the_defect_or_described_below,_by_their_numbers_in_this_cell,_xyz_in_Å": "H 174: 0.00 0.00 0.00; O 125: 0.17 0.45 -0.85; O 154: -0.66 -0.36 1.67; Ga 28: 1.13 -0.76 -2.02; O 78: -0.54 -1.83 -1.69; Zn 68: 1.43 2.03 -0.59; In 14: -1.36 1.60 1.83; O 169: -0.33 2.76 0.32; O 147: 2.33 -1.51 0.50; Ga 39: -1.43 2.31 -1.24; Ga 56: -2.07 -1.71 1.46; O 173: 2.59 1.51 0.90; O 149: -2.75 1.51 0.00; O 156: 2.70 0.41 -1.60; Ga 42: -1.62 -0.67 -2.67; Ga 29: 3.32 0.00 0.22; O 160: 0.14 -0.07 -3.58; O 148: -2.11 1.18 -2.68; O 163: 0.18 2.83 -2.25; Ga 32: -0.33 -0.84 3.51; Ga 36: -0.63 -3.53 -0.96; O 126: -1.66 -3.35 0.58; O 104: 2.04 -2.30 -2.44; In 22: -4.10 -0.51 0.25", "about_this_form": ["Its H is bonded as at charge +1, and metals nearby trap the two further electrons. Except in Ga-rich films with no In, such forms nearly always lie over their site's form at +1 in HSE06, even with the Fermi level at the conduction edge.", "The film doesn't go back once this defect is undone, so its changes include a lasting rearrangement."], "atoms": [{"line": "O 1s of atom 125", "is": "a hydroxyl's O", "neighbours_(and_how_many_O_each_metal_has)": "Ga at 1.94 Å (5 O), Zn at 2.04 Å (6 O); H at 0.981 Å", "from_the_defect_Å": 0.98, "in_the_perfect_film": "Ga at 1.86 Å (5 O), Ga at 1.90 Å (4 O), In at 2.12 Å (6 O)", "moved_from_there_Å": 2.78, "initial-state_shift_in_r²SCAN_eV": 0.04, "of_which_the_change_from_the_perfect_film_eV": 0.61, "shift_with_the_hole_eV": {"r²SCAN": 0.68, "LAK": 0.76, "HSE06": 0.65}}, {"line": "In 3d of atom 22", "is": "a metal with a share of the trapped electrons", "neighbours": "O at 2.18, 2.20, 2.28, 2.45 and 2.45 Å; nearest metal Ga at 2.65 Å", "from_the_defect_Å": 4.14, "in_the_perfect_film": "O at 2.01, 2.15, 2.16, 2.19, 2.35 and 2.37 Å; nearest metal In at 3.01 Å", "moved_from_there_Å": 0.39, "s_electrons_gained_in_r²SCAN": 0.11, "initial-state_shift_in_r²SCAN_eV": 0.35, "of_which_the_change_from_the_perfect_film_eV": 0.3, "shift_with_the_hole_eV": {"r²SCAN": -0.07, "LAK": -0.06, "HSE06": -0.12}}, {"line": "Ga 2p of atom 56", "is": "a metal with a share of the trapped electrons", "neighbours": "O at 1.88, 1.91 and 1.96 Å; nearest metal In at 2.65 Å", "from_the_defect_Å": 3.05, "in_the_perfect_film": "O at 1.80, 1.84, 1.84 and 1.90 Å; nearest metal Ga at 2.71 Å", "moved_from_there_Å": 0.57, "s_electrons_gained_in_r²SCAN": 0.09, "initial-state_shift_in_r²SCAN_eV": 0.16, "of_which_the_change_from_the_perfect_film_eV": 0.49, "shift_with_the_hole_eV": {"r²SCAN": -0.3, "LAK": -0.35, "HSE06": -0.32}}], "other_atoms_within_4_Å": {"columns": "the atom (and its neighbours), its distance from the defect in Å, its initial-state shift in r²SCAN, and the change in that from the perfect film, in eV", "rows": ["O 154 (InGa2, was In2Ga) 1.83 0.06 0.49", "Ga 28 (5 O, was 4 O) 2.44 0.01 -0.11", "O 78 (Ga3) 2.55 -0.20 -0.75", "Zn 68 (6 O, was 5 O) 2.55 -0.51 -0.33", "In 14 (6 O) 2.79 0.01 0.27", "O 169 (InGaZn2) 2.80 -0.44 -0.50", "O 147 (InGa2) 2.82 -0.33 0.07", "Ga 39 (5 O) 2.99 -0.07 0.00", "O 173 (Ga2Zn) 3.13 -0.37 -0.14", "O 149 (In3Ga) 3.14 -0.23 0.12", "O 156 (InGa2Zn, was InGaZn) 3.16 0.05 -0.14", "Ga 42 (5 O) 3.20 0.37 -0.13", "Ga 29 (4 O) 3.33 -0.13 -0.06", "O 160 (In2Ga2) 3.59 0.40 -0.05", "O 148 (InGa2) 3.61 0.18 0.04", "O 163 (In2GaZn) 3.62 0.30 -0.04", "Ga 32 (5 O) 3.63 -0.12 0.28", "Ga 36 (4 O) 3.71 0.09 -0.26", "O 126 (Ga3) 3.78 0.29 -0.18", "O 104 (In2Ga) 3.92 -0.55 -0.25"]}, "initial-state_shifts_in_r²SCAN_of_the_cell's_101_O_other_than_a_hydroxyl's": {"mean_change_from_the_perfect_film_of_the_12_within_4_Å_eV": -0.11, "greatest_eV": {"here": 1.09, "at_the_same_sites_in_the_perfect_film": 1.09}, "number_over_+0.8_eV": {"here": 1, "at_the_same_sites_in_the_perfect_film": 1}}, "rough_addition_to_the_shifts_beside_the_defect_if_it_were_alone,_with_no_background_or_free_carriers,_as_a_point_charge_in_the_film's_calculated_static_permittivity_eV": -0.2, "mean_seconds_for_one_hole_on_16_vCPUs,_with_the_last_two_starting_from_r²SCAN's_orbitals": {"the start in PBEsol": 276, "r²SCAN": 426, "LAK": 555, "HSE06": 2869}, "run_times": ["r²SCAN ground state, with core levels and field gradients, in VASP, 2 runs (174 to 175 atoms): 623 to 696 s each on 16 vCPUs (Intel Xeon).", "single points with a core hole in r²SCAN, then LAK, then HSE06, in VASP, 3 runs (175 atoms): 3,682 to 4,371 s each on 16 vCPUs (AMD EPYC).", "LAK ground state, with core levels and field gradients, in VASP (175 atoms): 854 s on 16 vCPUs (AMD EPYC).", "HSE06 ground state, with core levels and field gradients, in VASP (175 atoms): 4,177 s on 16 vCPUs (AMD EPYC)."]}